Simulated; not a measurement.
{"step": "SiH3Cl* → SiH2Cl* + H*", "covered_by": "Cl*, 10 in the cell, or 6.3 a nm²", "face": "PtSi(011)", "about": "Part of a network of reactions for the thermal atomic layer deposition of PtSi on itself. The slab was cut from the crystal at rev-vdW-DF2's lattice (a = 5.657, b = 3.626, c = 5.967 Å), and is 8.2 Å thick, with its lowest 50% of atoms held and Si outermost. In rev-vdW-DF2 it had the lowest surface energy of 37 endings of 9 low-index faces that aren't polar, each in its smallest cell, at chemical potentials midway between those of the film's equilibria with its two neighbouring solids. In rev-vdW-DF2's tests of this slab with Cl, CO and an adatom, a finer k-mesh than the energies' moved an energy of adsorption by up to 0.02 eV (1.4%), and more held layers by 0.11 eV (9.7%), where the percentages are of those energies' mean size.", "method": "Plane-wave PAW DFT in our DFT code. rev-vdW-DF2 made the structures and vibrations, from starts that learned potentials proposed, and r²SCAN+rVV10, optB88-vdW and RPBE are single points on those structures. optB88-vdW is close kin to rev-vdW-DF2, so their agreement shows little. RPBE has no dispersion, so it binds large fragments too weakly, to the slab and to each other. A star marks what is adsorbed. Energies are electronic, with no zero-point energy unless they say so. PET-MAD ran with D3 dispersion. The slab is Pt48Si48, with its lowest 48 atoms held, in a cell of 1.58 nm² by 25 Å, with a dipole correction. Its k-mesh is 2×2 shifted for structures and 2×2 shifted for energies, which are extrapolated from a Gaussian smearing of 0.2 eV. Each energy had a search for lower electronic states. rev-vdW-DF2's also tested for a magnet, and the other methods have spin only where it found one. In a bond or a structure the slab's atoms are marked (s) and the layer's (l), and z is from the slab's highest atom under the layer alone. Atoms count as bonded within 1.22 times the sum of their covalent radii plus 0.1 Å, and hollows of different stacking aren't told apart. Wavenumbers are with the slab held still, so by the reduced mass the stretch of a bond to one of its atoms is too low, by up to about half where that atom is much the lighter. The layer is held still too, so the stretch of a heavy atom's bond to one of its light atoms can be several times too low. The layer's copies are spectators, and whatever the equation names is added to them. Every structure has that same count, which stay whole on the slab but are arranged anew, and its energy is taken against the layer alone, as its own search arranged it, which needn't be the lowest way. What is added can squeeze the spectators into the rest of a small cell, which can cost more than on a wide face at this coverage. Only a metal atom that is added, bare or in a complex, may bond to spectators, and not if one of its ligands is their like. Any other bond to one counts as another species, and so as another step. Whether such a layer would form, or last at a process's temperature, isn't tested here. Each reactant and product is at its lowest found, in a cell of its own with the whole layer. But SiH3Cl* was sought by landing the free molecule, so a lower form may lie behind a barrier. A path may pass through such a form, and the values still count from the given one.", "the_layer_alone_in_rev-vdW-DF2": {"copies_by_their_bonds": {"Cl to 1 Si": 8, "Cl to 1 Pt and 1 Si": 2}}, "search": "The learned potential PET-MAD began 18 scans and 40 guesses with the bonds half made, tried tops in 112 further arrangements of the spectators, and refined the lowest. A further search put DFT's top on the clean face among the spectators. DFT tried only the lowest few paths, and a lower one may exist. Moves between sites, of the spectators too, are taken to be faster than the step.", "known_errors": ["Against 15 barriers of small molecules on Ru, Rh, Ir and NiAl, derived from measurements (three are those of functionals that match molecular beams, one of them RPBE), the mean absolute error was 0.41 eV (46% of the mean size) in rev-vdW-DF2, 0.50 (55%) in r²SCAN+rVV10, 0.35 (39%) in optB88-vdW and 0.16 (18%) in RPBE. On average rev-vdW-DF2 put the 7 from the gas 0.56 eV (77%) too low, the 5 splittings on the surface 0.29 eV (31%) too low and the 3 recombinations 0.28 eV (22%) too high. In rev-vdW-DF2, 29 differences between them of over 0.2 eV (0.87 on average) were 58% off, and 86% had the right sign. So rev-vdW-DF2 missed our pass mark (0.2 eV and 25%, with differences under 50% off and 85% right in sign). RPBE met it. Trends between faces are barely tested. No measured case had a halogen, a precursor or a large ligand, or was on Mo or a silicide.", "That check is of clean faces. Among spectators only two values were checked, water's binding among O on Ru and CO's barrier to burning among O on Rh (with 0.44 of a layer, against the measured 0.5), and the mean absolute error was 0.18 eV (20% of the mean size) in rev-vdW-DF2, 0.33 (37%) in r²SCAN+rVV10, 0.18 (21%) in optB88-vdW and 0.27 (30%) in RPBE. These are too few for a pass.", "A lower arrangement may exist. A fragment that is no step's reactant has seldom had such a start.", "Of 161 random states and tops on covered faces, a search twice as long from another seed found one lower by over 0.1 eV for 29 (18%), by 1.12 eV at most, and only a higher one for 25. It found one for 1 of the 2 that had none.", "In 14 random cases with no spin in the narrower cells, VASP's r²SCAN+rVV10 gave the saddles' heights over their two ends within 0.008 eV of this program's on average (1.0% of their mean size), and 0.04 eV at worst."], "outcome": "The top is a saddle that was converged on DFT's forces, with a negative curvature along its mode. DFT relaxations from its two sides gave the structures before and after it. Those could stop at 0.05 eV/Å, so either may be a shelf and no true minimum.", "top_above_the_reactants_eV": {"covered": {"rev-vdW-DF2": 0.7, "r²SCAN+rVV10": 0.7, "optB88-vdW": 0.79, "RPBE": 1.33, "range": "0.63 eV, 72% of their mean size (0.09 eV without RPBE)"}, "clean": {"rev-vdW-DF2": 0.33, "r²SCAN+rVV10": 0.29, "optB88-vdW": 0.4, "RPBE": 0.37}}, "top_above_the_free_molecule_eV": {"covered": {"rev-vdW-DF2": 0.45, "r²SCAN+rVV10": 0.42, "optB88-vdW": 0.43, "RPBE": 1.6, "range": "1.18 eV, 163% of their mean size (0.03 eV without RPBE)", "signs": "agree"}, "clean": {"rev-vdW-DF2": 0.01, "r²SCAN+rVV10": -0.06, "optB88-vdW": 0.0, "RPBE": 0.56}}, "top_above_the_products_eV": {"covered": {"rev-vdW-DF2": 0.73, "r²SCAN+rVV10": 0.79, "optB88-vdW": 0.76, "RPBE": 0.8, "range": "0.07 eV, 9% of their mean size (0.06 eV without RPBE)"}, "clean": {"rev-vdW-DF2": 1.64, "r²SCAN+rVV10": 1.88, "optB88-vdW": 1.64, "RPBE": 1.72}}, "reaction_energy_eV": {"covered": {"rev-vdW-DF2": -0.03, "r²SCAN+rVV10": -0.09, "optB88-vdW": 0.03, "RPBE": 0.53, "range": "0.62 eV, 365% of their mean size (0.12 eV without RPBE)", "signs": "differ, but only by RPBE's"}, "clean": {"rev-vdW-DF2": -1.31, "r²SCAN+rVV10": -1.59, "optB88-vdW": -1.24, "RPBE": -1.35}}, "rise_of_the_top_from_the_clean_face_eV": {"rev-vdW-DF2": 0.43, "r²SCAN+rVV10": 0.49, "optB88-vdW": 0.43, "RPBE": 1.04, "range": "0.61 eV, 102% of their mean size (0.06 eV without RPBE)", "signs": "agree"}, "rates": {"about": "By transition-state theory, at kT/h over the highest in free energy of the top and the two sides, with no tunnelling, diffusion or count of equivalent paths. Where two fragments meet, a constant is per site, and is to be multiplied by both coverages. The adsorbate's atoms vibrate harmonically on a rigid slab, with imaginary modes and those under 50 cm⁻¹ raised to that, which understates the entropy of what is loosely bound. They leave out the layer's own vibrations and the entropy of its arrangements.", "°C": [200, 300, 400], "forward": {"rev-vdW-DF2_zero_point_change_to_the_top_eV": -0.03, "rev-vdW-DF2_prefactor_over_the_top_at_300_°C_per_s": "1.8e+11", "log10_rate_constant_per_s": {"rev-vdW-DF2": [4.1, 5.3, 6.2], "r²SCAN+rVV10": [4.1, 5.3, 6.2], "optB88-vdW": [3.1, 4.5, 5.5], "RPBE": [-2.6, -0.2, 1.5], "range": [6.7, 5.5, 4.7], "range_without_RPBE": [1.0, 0.8, 0.7]}}, "backward": {"rev-vdW-DF2_zero_point_change_to_the_top_eV": -0.03, "rev-vdW-DF2_prefactor_over_the_top_at_300_°C_per_s": "4.5e+12", "log10_rate_constant_per_s": {"rev-vdW-DF2": [5.2, 6.5, 7.4], "r²SCAN+rVV10": [4.5, 5.9, 7.0], "optB88-vdW": [4.8, 6.2, 7.2], "RPBE": [4.3, 5.8, 6.8], "range": [0.9, 0.7, 0.6], "range_without_RPBE": [0.7, 0.6, 0.4]}}, "from_the_gas": {"about": "Of an ideal gas that is trapped at every collision, and then either leaves or takes this step, on 15 sites a nm². It assumes a free way to where the path begins, which may be a ready hole in the layer, so the real chance may be orders of magnitude lower.", "collisions_per_site_and_s_at_10_Pa": [9900.0, 9000.0, 8300.0], "log10_chance_per_collision_if_the_way_in_is_free": {"rev-vdW-DF2": [-9.3, -8.3, -7.6], "r²SCAN+rVV10": [-9.1, -8.1, -7.5], "optB88-vdW": [-9.2, -8.2, -7.5], "RPBE": [-21.6, -18.5, -16.3], "range": [12.5, 10.4, 8.8], "range_without_RPBE": [0.2, 0.2, 0.1]}}}, "in_rev-vdW-DF2": {"apart": {"SiH3Cl*": "it lies clear of the slab", "H*": "H to 1 Pt", "SiH2Cl*": "Si to 1 Pt"}, "along_the_path": {"before": {"eV_against_the_top_on_the_structures_mesh": -0.7, "parting_Si1–H4_Å": 1.49, "bonded": "it lies clear of the slab"}, "top": {"eV_against_the_top_on_the_structures_mesh": 0.0, "parting_Si1–H4_Å": 1.75, "bonded": "Si to 1 Pt; H to 1 Pt"}, "after": {"eV_against_the_top_on_the_structures_mesh": -0.16, "parting_Si1–H4_Å": 2.35, "bonded": "Si to 1 Pt; H to 2 Pt"}}, "at_the_top": {"bonds_to_the_slab_Å": {"Si1–Pt(s)": [2.68], "H4–Pt(s)": [1.69]}, "own_bonds_Å": {"Si1–H2": 1.49, "Si1–H3": 1.47, "Si1–H4": 1.75, "Si1–Cl5": 2.05}, "bader_charge_e": 0.2, "bader_charges_e": {"Si1": 2.46, "H2": -0.61, "H3": -0.61, "H4": -0.3, "Cl5": -0.74}, "work_function_eV": {"the_layer_alone": 5.53, "with_it": 5.34}, "wavenumbers_cm-1": "121i 74 107 132 176 423 460 521 698 775 856 899 1680 2173 2265", "to_the_nearest_spectators_Å": ["Si1–Cl(l) 3.15", "Cl5–Cl(l) 3.29", "Cl5–Cl(l) 3.29"], "structure_Å": "Si1 0.00 0.00 1.80; H2 -0.44 1.28 2.41; H3 1.29 -0.48 2.34; H4 -0.48 0.73 0.28; Cl5 -1.39 -1.46 2.22; Pt(s) 0.58 0.01 -0.82; Cl(l) 2.57 1.82 1.75; Cl(l) -1.31 -4.70 1.64; Cl(l) -3.55 0.95 1.64"}}, "notes": ["The two faces' tops are bound in unlike ways, so their difference includes a change of path.", "In RPBE the reactant lies above the free molecule at this structure, so barriers and rates from that state mean little there."], "notes_on_the_results": {"doubts": ["H*, with the layer, moves an atom of the slab by about 0.88 Å, so it doesn't simply lie on the face as that was cut.", "SiH2Cl*, with the layer, moves an atom of the slab by about 0.9 Å, so it doesn't simply lie on the face as that was cut."]}, "run_times": ["a search for a fragment's layers with the learned potential PET-MAD (120 atoms): 2,849 s on 16 vCPUs (AMD EPYC).", "anneals by molecular dynamics, and relaxations with a learned potential, and not DFT (106 atoms): 111 s on one shared H100.", "relaxations with a learned potential, and not DFT (106 atoms): 1 s on one shared H100.", "rev-vdW-DF2 relaxation of a slab in our DFT code, 5 runs (106 atoms): 98 to 160 s each on 16 vCPUs (AMD EPYC).", "rev-vdW-DF2 single point on a slab in our DFT code, with a search for lower electronic states, 3 runs (106 to 111 atoms): 44 to 606 s each on 16 vCPUs (AMD EPYC, Intel Xeon).", "a search for a fragment's poses with the learned potential PET-MAD (101 atoms): 316 s on 16 vCPUs (Intel Xeon).", "a search for a step's saddles with the learned potential PET-MAD, 3 runs (101 to 111 atoms): 1,327 to 2,071 s each on 16 vCPUs (AMD EPYC, Intel Xeon).", "a search for a fragment's poses among spectators with the learned potential PET-MAD (111 atoms): 547 s on 16 vCPUs (AMD EPYC).", "rev-vdW-DF2 search for a saddle and its ends in our DFT code, with the learned potential PET-MAD choosing the steps (111 atoms): 1,494 s on 16 vCPUs (Intel Xeon).", "r²SCAN+rVV10 single point on a slab in our DFT code, with a search for lower electronic states, 2 runs (106 to 111 atoms): 267 to 568 s each on 16 vCPUs (AMD EPYC, Intel Xeon).", "optB88-vdW single point on a slab in our DFT code, with a search for lower electronic states, 2 runs (106 to 111 atoms): 41 to 69 s each on 16 vCPUs (AMD EPYC).", "RPBE single point on a slab in our DFT code, with a search for lower electronic states, 2 runs (106 to 111 atoms): 25 to 41 s each on 16 vCPUs (AMD EPYC).", "rev-vdW-DF2 force constants of an adsorbate by finite differences in our DFT code (111 atoms): 900 s on 16 vCPUs (Intel Xeon)."]}